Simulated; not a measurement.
{"formula": "La2GaN3", "space_group": "C2/c", "property": "point defect", "of": {"defect": "N on Ga's site"}, "method": {"name": "HSE06 supercell at one k-point, with the atoms held where r²SCAN left them after a search in PBEsol, and corrected for its size", "program": "VASP 6.6.1, with our DFT code for the band gap and the permittivities, and pydefect 0.10.1 for the correction"}, "notes": ["The remaining notes are on the crystal's structure and ground state.", "The gap in r²SCAN is typically 20 to 30% too narrow, by our tests."], "caution": "Some of these results are doubtful; see the notes after them.", "structure": {"cell": {"a": 5.714, "b": 10.932, "c": 11.993, "beta": 93.48}, "sites": [["La", "8f", 0.2391, 0.1053, 0.4252], ["La", "8f", 0.2395, 0.2068, 0.8491], ["Ga", "8f", 0.2308, 0.4985, 0.3372], ["N", "4e", 0, 0.5982, 0.25], ["N", "4e", 0, 0.9926, 0.25], ["N", "8f", 0.1741, 0.3229, 0.3703], ["N", "8f", 0.2176, 0.1005, 0.0286]], "relaxed_in": "r²SCAN", "starting_structure": "a calculated one from the Materials Project"}, "values": {"host_band_gap_eV": 2.63, "stable_charges": [3, 2, 0, -2, -3], "transition_levels": [{"charges": "+3/+2", "above_valence_band_eV": 0.25, "below_conduction_band_eV": 2.38}, {"charges": "+2/0", "above_valence_band_eV": 1.35, "below_conduction_band_eV": 1.28}, {"charges": "0/-2", "above_valence_band_eV": 1.4, "below_conduction_band_eV": 1.23}, {"charges": "-2/-3", "above_valence_band_eV": 1.55, "below_conduction_band_eV": 1.08}]}, "ground_state": {"method": "r²SCAN", "program": "our DFT code", "energy_above_hull_meV_per_atom": 0, "magnetic_order": "none"}, "notes_on_the_results": {"notes": ["Charges from +3 to −3 were calculated, in a supercell of 72 atoms whose images lie 10.2 Å apart. There, at one mean-value k-point, away from Γ, VASP relaxed a range of defect structures with PBEsol, and then, with r²SCAN, the best at each charge that the defect held. A relaxation stops, often at its first step in the second functional, once it is predicted to gain under 4 meV more in the first or 8 meV in the second, and that gain is counted. One that runs out of steps may have up to 50 meV left. The size correction (after Kumagai and Oba) uses a static permittivity of 35 to 42 by axis.", "VASP then ran HSE06 on nine of the defect's structures and on the perfect cell, with the atoms held. Those are the states that were stable in r²SCAN or might become so, and the hybrid hasn't tested any other charge. The valence-band top is the perfect cell's highest level, moved by r²SCAN's step from its k-point to the true top, and the gap of 2.6 eV is HSE06's by our DFT code.", "As the Fermi level rises through the gap, the defect's charge goes from +3 to +2, then 0, then −2, then −3. (+3/+2) lies 0.25 eV above the valence-band top and 2.38 eV below the conduction-band bottom. (+2/0) lies 1.35 eV above the valence-band top and 1.28 eV below the conduction-band bottom. It takes more than one electron at once (negative U), and there the charge +1 lies 0.49 eV higher. (0/−2) lies 1.40 eV above the valence-band top and 1.23 eV below the conduction-band bottom. It takes more than one electron at once (negative U), and there the charge −1 lies 0.21 eV higher. (−2/−3) lies 1.55 eV above the valence-band top and 1.08 eV below the conduction-band bottom.", "At a charge of +2, it has 3 N at 1.33 to 1.38 Å, where Ga had 4 N at 1.91 to 1.99 Å (of which 1 N is now 2.97 Å away), and lies 0.7 Å off the site. At a charge of +3, with one unpaired electron and 69% of the atoms' spin on one N, it has 3 N at 1.33 to 1.38 Å, where Ga had 4 N at 1.91 to 1.99 Å (of which 1 N is now 2.95 Å away), and lies 0.7 Å off the site. At a charge of 0, it has 2 N at 1.33 Å, where Ga had 4 N at 1.91 to 1.99 Å (of which 2 N are now 2.83 to 3.12 Å away), and lies 1.2 Å off the site, and one N atom has moved 0.7 Å off its site. At a charge of −2, it has 1 N at 1.24 Å, where Ga had 4 N at 1.91 to 1.99 Å (of which 3 N are now 3.15 to 3.77 Å away), and lies 2.1 Å off the site, and one N atom has moved 0.8 Å off its site. At a charge of −3, with one unpaired electron and 70% of the atoms' spin on two N, it has 1 N at 1.31 Å, where Ga had 4 N at 1.91 to 1.99 Å (of which 3 N are now 3.23 to 3.84 Å away), and lies 2.2 Å off the site, and one N atom has moved 0.8 Å off its site.", "At a charge of −1, HSE06 leaves a force of 1.3 eV/Å, net of any in the perfect cell, on an atom of a localised state that misses being stable by 0.21 eV, so that state might gain up to some tenths of an eV by relaxing.", "Much of the conduction-band bottom lies on La, whose 4f levels r²SCAN misplaces, so the defect's levels are less sure than usual. That near the valence-band top, and at so high a charge, (+3/+2) may not lie in the gap at all, given the error of the correction for the cell's size. Its structures include those of a second search, for the crystal's doping limits, which chooses its own starting structures and charges. That search found the best at charges of +3, −1, −2 and −3. Each of those new best structures, as PBEsol had it, was also relaxed at the charges beside its own, which gave no clearly lower state in which the defect holds its charge. Such a structure was kept in place of the first search's only if r²SCAN put it over 0.05 eV lower, both with and without the size correction and the band edges' moves. Where the hybrid ran a charge at which such a structure had replaced one of nearly the same energy, it ran both, and took the lower by its own energies.", "At a charge of −2 and −3 it has moved so far that it is really an interstitial beside a vacancy. Only the nearest neighbours are listed, so longer bonds may be left out.", "HSE06 often makes so wide a gap too narrow, by a few tenths of an eV or, in the widest, by over 2 eV, so levels may lie further from one edge or both than is given, and one just inside the true gap may be missed."], "on_the_method": {"known_error": "This sort of defect wasn't checked systematically, but donors' levels deeper than 0.1 eV were 0.3 eV from measured ones on average, and anion vacancies' 0.5 eV."}}, "run_times": {"this_property": ["Our DFT code, r²SCAN single point (24 atoms, 30 k-points): 16 s on 4 vCPUs (AMD EPYC).", "Our DFT code, HSE06 single point with band energies (24 atoms, 30 k-points, bands at 3 k-points): 4.5 min on 16 vCPUs (AMD EPYC).", "Our DFT code, r²SCAN single point with band energies (24 atoms, 75 k-points, bands at 4 k-points): 12 s on 16 vCPUs (AMD EPYC).", "Our DFT code, r²SCAN DFPT Γ-point phonons, permittivity and Born charges with their ground state (24 atoms, 48 k-points, further k-points of its own for the field's response): 1.7 min on 16 vCPUs (AMD EPYC).", "pydefect, finite-size charge corrections, 61 runs: 2 to 6 s each on 4 vCPUs, summing to 2.7 min.", "A calculation may also rest on runs that weren't added for it.", "Its runs, timed or not, include those on the perfect crystal, and the semilocal search for the defect's structures."]}}